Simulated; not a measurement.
{"fragment": "TiCp(NH)Cl2", "formula": "TiC5H6NCl2", "abbreviations": {"Cp": "cyclopentadienyl, C5H5"}, "face": "TiN(100)", "about": "Part of a network of reactions for the thermal atomic layer deposition of TiN on itself. The slab was cut from the crystal at rev-vdW-DF2's lattice (a = 4.230 Å), and is 6.4 Å thick, with its lowest 50% of atoms held and N and Ti outermost. In rev-vdW-DF2 it had the lowest surface energy of 6 endings with the film's own formula, of 6 low-index faces that aren't polar, each in its smallest cell. In rev-vdW-DF2's tests of this slab with Cl, CO and an adatom, a finer k-mesh than the energies' moved an energy of adsorption by up to 0.03 eV (1.4%), a wider cell (where the site was the same) by 0.010 eV (0.5%), and more held layers by 0.12 eV (6.2%), where the percentages are of those energies' mean size. Its low work function can bring the program's warning of density in the vacuum, but 7.5 Å more vacuum moved the energies of NH₃, NH₂ and Br by under 0.001 eV (0.1% of their binding). Vibrations are taken on a rigid slab, so by the reduced mass the stretch of a bond to one of its N, other than H's, can be a quarter or more too low.", "method": "Plane-wave PAW DFT. rev-vdW-DF2 made the structures and vibrations, from starts that learned potentials proposed, and r²SCAN+rVV10, optB88-vdW and RPBE are single points on those structures. optB88-vdW is close kin to rev-vdW-DF2, so their agreement shows little, and RPBE has no dispersion, so it binds large fragments too weakly. A star marks what is adsorbed. Each fragment is alone in its cell on a clean face, where a film that grows is crowded and rough. Energies are electronic, with no zero-point energy unless they say so. The slab is Ti48N48, with its lowest 48 atoms held, in a cell of 1.07 nm² by 25 Å, with a dipole correction. Its k-mesh is 2×2 shifted for structures and 3×3 for energies, which are extrapolated from a Gaussian smearing of 0.2 eV. Each energy had a search for lower electronic states. rev-vdW-DF2's also tested for a magnet, and the other methods have spin only where it found one. Free molecules and solids were relaxed in rev-vdW-DF2 too, in cells and meshes of their own, and each method has one cutoff for them and the slab. Atoms count as bonded within 1.22 times the sum of their covalent radii plus 0.1 Å, and hollows of different stacking aren't told apart. Wavenumbers are with the slab held still, so by the reduced mass the stretch of a bond to one of its atoms is too low, by up to about half where that atom is much the lighter.", "search": "The learned potential PET-MAD relaxed 112 starts, which were made by docking it at random sites. It then tried 96 changes to the lowest. Another learned potential relaxed 144 more starts. DFT relaxed 5 of the proposed structures.", "known_errors": ["Against 9 binding energies of H, O and small molecules on Ru, Rh and Ir, derived from measurements, the mean absolute error was 0.33 eV (29% of the mean size) in rev-vdW-DF2, 0.49 (43%) in r²SCAN+rVV10, 0.33 (29%) in optB88-vdW and 0.29 (25%) in RPBE. In rev-vdW-DF2, all of them were too strong. RPBE's error is mostly that of NH₃ and two alkanes, which it binds too weakly or not at all. In rev-vdW-DF2, 7 differences between them of over 0.2 eV (0.61 on average) were 25% off, and 100% had the right sign. So rev-vdW-DF2 missed our pass mark (0.2 eV and 25%, with differences under 50% off and 85% right in sign). Trends between faces are barely tested. No measured case had a halogen, a precursor or a large ligand, or was on Mo or a compound.", "In all 26 whole reactions that were checked against tabulated enthalpies (of metal halides, carbonyls and RuO₄), all four methods put the way from the gaseous precursor to the film too far uphill, by a mean 1.6 to 1.9 eV a molecule (47% to 57% of the mean size). Their spread doesn't show this error, and how it's shared among the steps is unknown.", "A random 75 early fragments were searched again, about three times as hard and from another seed. In rev-vdW-DF2 that found a state over 0.1 eV lower (3% of a mean formation energy) in 6 of them, by at most 0.8 eV. The larger ones among them had had about 50 to 65 starts on PET-MAD, where later ones have 112."], "first_starts_that_became_something_else_on_PET-MAD": {"TiCp(NH)Cl* + Cl*": 2}, "formation_energy_eV": {"reaction": "Ti(solid) + 5 CH4(g) + 2 HCl(g) + NH3(g) → TiCp(NH)Cl2* + 9.5 H2(g)", "r²SCAN+rVV10": 0.06, "optB88-vdW": -0.51, "RPBE": 2.19, "signs": "differ"}, "in_rev-vdW-DF2": {"bonded": "Ti to 1 Ti; Cl to 1 Ti (×2); N to 1 Ti", "bonds_to_the_slab_Å": {"Ti1–Ti(s)": [3.36], "Cl12–Ti(s)": [2.63], "Cl13–Ti(s)": [2.63], "N14–Ti(s)": [2.15]}, "own_bonds_Å": {"Ti1–C2": 2.38, "Ti1–C4": 2.36, "C2–C4": 1.42, "Ti1–C6": 2.36, "C4–C6": 1.42, "Ti1–C8": 2.38, "C6–C8": 1.42, "Ti1–C10": 2.39, "C2–C10": 1.42, "C8–C10": 1.42, "Ti1–Cl12": 2.38, "Ti1–Cl13": 2.37, "Ti1–N14": 1.79}, "bader_charge_e": -0.81, "bader_charges_e": {"Ti1": 1.81, "C2": -0.12, "C4": -0.13, "C6": -0.12, "C8": -0.13, "C10": -0.14, "Cl12": -0.68, "Cl13": -0.68, "N14": -1.22}, "work_function_eV": {"clean": 3.17, "with_it": 3.29}, "d_band_centre_of_the_bonded_atoms_when_clean_eV": 0.79, "largest_move_of_a_slab_atom_Å": 0.17, "wavenumbers_cm-1": "36 46 47 63 84 98 112 127 190 195 211 257 271 292 349 361 429 572 598 602 724 770 794 804 813 832 834 893 895 1010 1012 1056 1058 1128 1254 1365 1365 1430 1434 3136 3136 3149 3158 3165 3399", "poses_and_their_eV_above_it_on_the_structures_mesh": [["Ti to 1 Ti; Cl to 1 Ti (×2); N to 1 Ti", 0.0], ["Cl to 1 Ti (×2); N to 1 Ti", 0.18]], "structure_Å": "Ti1 0.00 0.00 3.19; C2 -1.05 -0.25 5.31; H3 -1.92 -0.89 5.39; C4 -1.06 1.13 4.97; H5 -1.94 1.73 4.75; C6 0.29 1.58 4.92; H7 0.63 2.58 4.67; C8 1.12 0.47 5.23; H9 2.21 0.48 5.24; C10 0.30 -0.66 5.47; H11 0.64 -1.67 5.68; Cl12 -1.68 -1.56 2.55; Cl13 2.14 -0.79 2.55; N14 -0.30 1.42 2.14; H15 -0.52 2.41 2.31; Ti(s) -0.23 1.11 0.02; Ti(s) -1.89 -1.39 -0.07; Ti(s) 2.26 -0.56 -0.07"}, "doubts": ["Some of these results are doubtful; see the notes after them."], "notes_on_the_results": {"doubts": ["In DFT 1 of its 5 starts didn't stay whole, and the lowest of those became TiCp(NH)Cl* + Cl*, so this minimum may be a high and short-lived one, whose energy is no guide to how strongly the face binds it."]}, "run_times": ["a search for a fragment's poses with the learned potential PET-MAD (111 atoms): 649 s on 16 vCPUs (AMD EPYC).", "relaxations with a learned potential, and not DFT (111 atoms): 28 s on one shared H100.", "rev-vdW-DF2 relaxation of a slab, 6 runs (96 to 111 atoms): 72 to 808 s each on 16 vCPUs (AMD EPYC, Intel Xeon).", "rev-vdW-DF2 single point on a slab, with a search for lower electronic states, 3 runs (96 to 111 atoms): 53 to 500 s each on 16 vCPUs (AMD EPYC, Intel Xeon).", "r²SCAN+rVV10 single point on a slab, with a search for lower electronic states, 2 runs (96 to 111 atoms): 141 to 184 s each on 16 vCPUs (AMD EPYC).", "optB88-vdW single point on a slab, with a search for lower electronic states, 2 runs (96 to 111 atoms): 53 to 251 s each on 16 vCPUs (AMD EPYC, Intel Xeon).", "RPBE single point on a slab, with a search for lower electronic states, 2 runs (96 to 111 atoms): 111 to 125 s each on 16 vCPUs (Intel Xeon).", "rev-vdW-DF2 force constants of an adsorbate by finite differences in the DFT code, 3 runs (111 atoms): 700 to 900 s each on 16 vCPUs (AMD EPYC, Intel Xeon)."]}